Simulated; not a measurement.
{"formula": "Ac3O4I", "space_group": "P4/mmm", "property": "spin–orbit splittings at the band edges", "method": {"name": "r²SCAN with spin–orbit coupling", "program": "dft", "known_error": "In our tests on 11 semiconductors with no atom heavier than tellurium, r²SCAN's split-off energies were typically 5% under the measured ones (in Carrier and Wei, arXiv:cond-mat/0403409), while its gaps are usually too narrow, and its spin splittings have had only one test against measurement (Sakano et al., arXiv:1205.3005)."}, "notes": ["The bands, and so the gap, were made self-consistent with spin–orbit coupling, with no atom moved.", "The crystal has an inversion, which with time reversal keeps every level twofold, so no band's spins are split.", "Coordinates of k are in the reciprocal axes of the conventional cell.", "The remaining notes are on the crystal's structure and ground state.", "The gap in r²SCAN is typically 20 to 30% too narrow, by our tests."], "values": {"r²SCAN_gap_without_the_coupling_eV": 3.23, "r²SCAN_gap_with_the_coupling_eV": 3.19, "valence_top_at": "near k = (0.31, 0.31, 0.5)", "conduction_bottom_at": "Γ", "valence_spin_splitting_meV": 0, "valence_spin_splitting_coefficient_α_eV_Å": 0, "conduction_spin_splitting_meV": 0, "conduction_spin_splitting_coefficient_α_eV_Å": 0}, "structure": {"cell": {"a": 4.274, "c": 10.173}, "sites": [["Ac", "1a", 0, 0, 0], ["Ac", "2h", 0.5, 0.5, 0.2568], ["O", "4i", 0, 0.5, 0.1515], ["I", "1b", 0, 0, 0.5]], "relaxed_in": "r²SCAN", "starting_structure": "a calculated one from the Alexandria database"}, "ground_state": {"method": "r²SCAN", "program": "dft", "energy_above_hull_meV_per_atom": 0, "magnetic_order": "none"}, "notes_on_the_results": {"notes": ["Without the coupling, neither edge is a threefold level that lies clear of the other bands, so no split-off energy is given."]}, "run_times": {"this_property": ["r²SCAN+SOC single point with band energies (8 atoms, 64 k-points, with a search for the band edges over many further k-points): 94 s on 16 vCPUs (AMD EPYC)."]}}